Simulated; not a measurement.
{"formula": "Ba6MgZn", "space_group": "I4/mmm", "property": "electric field gradients and quadrupole couplings", "method": {"name": "r²SCAN", "program": "dft", "known_error": "These runs use the DFT code's usual PAW data, as the ground state did."}, "notes": ["The gradients are for atoms at rest. Vzz is the tensor's principal value of largest size. A coupling is the size of eQVzz/h, for the isotope's tabulated quadrupole moment Q (Stone, IAEA, INDC(NDS)-0833, 2021). A site's number counts its element's sites in the structure's order.", "The gradients are those of the magnetic state, whose order, uneven filling of the orbitals or slight distortion can give a site a gradient or an asymmetry that the structure's symmetry forbids. Where it makes a site's atoms differ, the largest is given. An NQR line leaves out the hyperfine field of that order, which would split it.", "The remaining notes are on the crystal's structure and ground state.", "r²SCAN can give a metal moments that are too large, or that the real one lacks, and can choose the wrong order."], "caution": "Some of these results are doubtful; see the notes after them.", "structure": {"cell": {"a": 6.12, "c": 22.217}, "sites": [["Ba", "4e", 0, 0, 0.2457], ["Ba", "8g", 0, 0.5, 0.0898], ["Mg", "2a", 0, 0, 0], ["Zn", "2b", 0, 0, 0.5]], "relaxed_in": "r²SCAN", "starting_structure": "a calculated one from the Alexandria database"}, "values": {"sites": {"Ba1": {"Vzz_1e21_V_per_m2": -4.32, "asymmetry": 0.45, "isotope": "137Ba", "quadrupole_coupling_size_MHz": 24.7, "highest_NQR_line_MHz": 12.7}, "Ba2": {"Vzz_1e21_V_per_m2": -1.41, "asymmetry": 0.86, "isotope": "137Ba", "quadrupole_coupling_size_MHz": 8.06, "highest_NQR_line_MHz": 4.5}, "Mg": {"Vzz_1e21_V_per_m2": 0.18, "asymmetry": 0.63, "isotope": "25Mg", "quadrupole_coupling_size_MHz": 0.871, "highest_NQR_line_MHz": 0.245}, "Zn": {"Vzz_1e21_V_per_m2": 1.45, "asymmetry": 0.36, "Vzz_axis": "along c", "isotope": "67Zn", "quadrupole_coupling_size_MHz": 4.27, "highest_NQR_line_MHz": 1.25}}}, "ground_state": {"method": "r²SCAN", "program": "dft", "energy_above_hull_meV_per_atom": null, "magnetic_order": "antiferromagnetic", "kind_of_order_is_decided_in_this_method": false}, "notes_on_the_results": {"notes": ["At Ba1, Ba2 and Mg, a coarser mesh of k-points may change the gradient by up to a quarter, or by 0.04 × 10²¹ V/m² where it is small.", "Where the asymmetry is near 1, Vzz's sign and axis say little.", "The remaining notes are on the crystal's structure and ground state.", "The magnetic order is undecided, since the orders that were compared may have ended in different structures or states.", "In its magnetic order, a distortion strains the crystal by up to 0.6%, which is averaged out in the structure that is given.", "We don't give the energy above the hull, which is in doubt."]}, "run_times": {"this_property": ["r²SCAN single point with electric field gradients, 3 runs (16 atoms, 240 k-points, spin-polarised): 2.8 to 3.6 min each on 16 vCPUs (Intel Xeon), summing to 9.2 min.", "r²SCAN single point with electric field gradients on a coarser k-mesh as a check, 3 runs (16 atoms, 120 k-points, spin-polarised): 80 s to 2.8 min each on 16 vCPUs (Intel Xeon), summing to 5.8 min.", "Together these used 4.0 vCPU-hours."]}}